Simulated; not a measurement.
{"formula": "KFe(CO)3(CN)3", "space_group": "R-3", "property": "band gap", "method": {"name": "HSE06, without phonons or spin–orbit coupling, but for the values that name the coupling", "program": "dft", "known_error": "In our tests on eight compounds of Cr, Fe, Co or Ni without moments, HSE06's gap was always wider than the measured one, by 0.5 to 2.3 eV, about as much as it lay above plain r²SCAN's."}, "notes": ["If this gap lies between the filled and the empty d levels of Fe, HSE06 may overstate it, since in pyrite it sets such levels over 1 eV farther apart than GW does (Zhang and Jiang, 2021, Front. Chem. 9, 747972).", "Coordinates of k are in the reciprocal axes of the conventional cell."], "structure": {"cell": {"a": 6.718, "c": 36.778}, "sites": [["K", "6c", 0, 0, 0.1674], ["Fe", "6c", 0, 0, 0.4011], ["C", "18f", 0.0044, 0.2278, 0.5671], ["C", "18f", 0.0118, 0.2384, 0.3768], ["O", "18f", 0.0229, 0.3957, 0.3633], ["N", "18f", 0.0043, 0.3647, 0.5479]], "relaxed_in": "r²SCAN+rVV10", "starting_structure": "a measured one from the Crystallography Open Database"}, "values": {"band_gap_eV": 5.91, "gap_type": "direct", "valence_top_at": "zone-boundary point k = (0, 0.5, 1)", "conduction_bottom_at": "zone-boundary point k = (0, 0.5, 1)", "least_direct_gap_eV": 5.91, "band_gap_with_spin_orbit_eV": 5.9}, "ground_state": {"method": "r²SCAN+rVV10", "program": "dft", "energy_above_hull_meV_per_atom": 385, "band_gap_eV": 4.72, "magnetic_order": "none"}, "notes_on_the_results": {"notes": ["The gap with spin–orbit coupling is HSE06's, less the 0.01 eV that the coupling takes from the gap in r²SCAN on this structure.", "The remaining notes are on the crystal's structure and ground state.", "Its volume ends 7% smaller than in the measured structure from which it began. The calculation leaves out thermal and zero-point expansion."]}, "run_times": {"this_property": ["HSE06 single point with band energies (28 atoms, 16 k-points, bands at 2 k-points): 20 s on 16 vCPUs (AMD EPYC).", "r²SCAN single point (28 atoms, 25 k-points): 9 s on 4 vCPUs (Intel Xeon).", "r²SCAN single point (28 atoms, 98 k-points): 6 s on 16 vCPUs (AMD EPYC).", "r²SCAN single point with band energies (28 atoms, 25 k-points, bands at 34 k-points): 19 s on 16 vCPUs (Intel Xeon).", "r²SCAN single point with band energies (28 atoms, 25 k-points, bands at 7 k-points): 11 s on 4 vCPUs (Intel Xeon).", "r²SCAN+SOC single point with band energies (28 atoms, 25 k-points, with a search for the band edges over many further k-points): 14 s on 16 vCPUs (AMD EPYC).", "Together these used 17 vCPU-minutes.", "Of these, the runs added for a study of the band edges with spin–orbit coupling (methods run: r²SCAN, r²SCAN+SOC) used 12 vCPU-minutes.", "A calculation may also rest on runs that weren't added for it."]}}